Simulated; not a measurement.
{"series": "A free film of tetragonal (P4₂/nmc) HfO2 with (101) faces, 6 layers of cations thick, at its crystal's own lattice, bare, doped with 1 × (2 Y for Hf and 1 O vacancy) in the cell", "what_changes": "the cell, in which a larger one dilutes the dopants", "about": "These values are gathered from the members' own records, and the series may have further members that aren't given here. A pair of members is compared in the methods that have both. The methods disagree on it if two put it in opposite orders, each by more than any stated margin, and it's otherwise too close to tell if one is within that margin. Signs are counted likewise. A percentage is null where the mean size is within the margin. Agreement between methods doesn't show that they're right.", "quantities": [{"quantity": "the segregation energy from the middle to the top layer, in eV for each atom of the first-named dopant", "methods_and_checks": ["Single points, in VASP unless another code is named, on r²SCAN+rVV10 structures that the learned potential PET-MAD searched, at 0 K with static nuclei. One-shot HSE06 is HSE06's energy and levels on r²SCAN+rVV10's orbitals, without self-consistency. Each member is in the lowest form that was found to keep its phase and its dopants' depth, and their sites in those needn't be alike. r²SCAN+rVV10's segregation energies, against 4 estimated from annealed surfaces (Y in ZrO2 and Al2O3, Ca in MgO and Mg in Al2O3): 143% off on average (our mark is 50%), and 3 are too large in size; 4 of 4 have the right sign. This missed our marks. Their trends across dopants, and the solution energies, are unchecked. A search with twice the effort, from another seed, found a lower form, by over 0.05 eV a cell, in 3 of 35 of the dopants' depths that keep their phase. The largest gain was 1.05 eV a cell, or 70% of their mean solution energy."], "members": [{"member": "1×1", "note": "Its record lists doubts. With the dopants in the middle, the bonds of a face's layer change by 0.36 Å, though the film passes our mark, so the values that count from it include that rearrangement.", "r²SCAN+rVV10": -0.721, "r²SCAN": -0.683, "PBEsol": -0.595, "LDA": -0.632, "one-shot HSE06": -0.666}, {"member": "1×2", "note": "Its record lists doubts.", "r²SCAN+rVV10": -0.891, "r²SCAN": -0.846, "PBEsol": -0.751, "LDA": -0.788, "one-shot HSE06": -0.8}], "agreement": {"margin": 0.03, "all methods": {"on_each_member's_sign": {"agree": 2, "disagree": 0}, "on_each_pair's_order": {"agree": 1, "disagree": 0}}, "r²SCAN against r²SCAN+rVV10": {"on_each_member's_sign": {"agree": 2, "disagree": 0}, "on_each_pair's_order": {"agree": 1, "disagree": 0}, "mean_difference": 0.0415, "mean_absolute_difference_as_percent_of_the_mean_size": 5.1, "mean_absolute_difference_in_changes_between_members_as_percent_of_their_mean_size": 4.1}, "PBEsol against r²SCAN+rVV10": {"on_each_member's_sign": {"agree": 2, "disagree": 0}, "on_each_pair's_order": {"agree": 1, "disagree": 0}, "mean_difference": 0.133, "mean_absolute_difference_as_percent_of_the_mean_size": 16.5, "mean_absolute_difference_in_changes_between_members_as_percent_of_their_mean_size": 8.2}, "LDA against r²SCAN+rVV10": {"on_each_member's_sign": {"agree": 2, "disagree": 0}, "on_each_pair's_order": {"agree": 1, "disagree": 0}, "mean_difference": 0.096, "mean_absolute_difference_as_percent_of_the_mean_size": 11.9, "mean_absolute_difference_in_changes_between_members_as_percent_of_their_mean_size": 8.2}, "one-shot HSE06 against r²SCAN+rVV10": {"on_each_member's_sign": {"agree": 2, "disagree": 0}, "on_each_pair's_order": {"agree": 1, "disagree": 0}, "mean_difference": 0.073, "mean_absolute_difference_as_percent_of_the_mean_size": 9.1, "mean_absolute_difference_in_changes_between_members_as_percent_of_their_mean_size": 21.2}}}, {"quantity": "the segregation energy from the middle to the second layer, in eV for each atom of the first-named dopant", "methods_and_checks": ["Single points, in VASP unless another code is named, on r²SCAN+rVV10 structures that the learned potential PET-MAD searched, at 0 K with static nuclei. One-shot HSE06 is HSE06's energy and levels on r²SCAN+rVV10's orbitals, without self-consistency. Each member is in the lowest form that was found to keep its phase and its dopants' depth, and their sites in those needn't be alike. r²SCAN+rVV10's segregation energies, against 4 estimated from annealed surfaces (Y in ZrO2 and Al2O3, Ca in MgO and Mg in Al2O3): 143% off on average (our mark is 50%), and 3 are too large in size; 4 of 4 have the right sign. This missed our marks. Their trends across dopants, and the solution energies, are unchecked. A search with twice the effort, from another seed, found a lower form, by over 0.05 eV a cell, in 3 of 35 of the dopants' depths that keep their phase. The largest gain was 1.05 eV a cell, or 70% of their mean solution energy."], "members": [{"member": "1×1", "note": "Its record lists doubts. With the dopants in the middle, the bonds of a face's layer change by 0.36 Å, though the film passes our mark, so the values that count from it include that rearrangement.", "r²SCAN+rVV10": -0.492, "r²SCAN": -0.49, "PBEsol": -0.469, "LDA": -0.484, "one-shot HSE06": -0.501}, {"member": "1×2", "note": "Its record lists doubts.", "r²SCAN+rVV10": -0.583, "r²SCAN": -0.555, "PBEsol": -0.53, "LDA": -0.576, "one-shot HSE06": -0.53}], "agreement": {"margin": 0.03, "all methods": {"on_each_member's_sign": {"agree": 2, "disagree": 0}, "on_each_pair's_order": {"agree": 0, "disagree": 0, "too_close_to_tell": 1}}, "r²SCAN against r²SCAN+rVV10": {"on_each_member's_sign": {"agree": 2, "disagree": 0}, "on_each_pair's_order": {"agree": 1, "disagree": 0}, "mean_difference": 0.015, "mean_absolute_difference_as_percent_of_the_mean_size": 2.8, "mean_absolute_difference_in_changes_between_members_as_percent_of_their_mean_size": 28.6}, "PBEsol against r²SCAN+rVV10": {"on_each_member's_sign": {"agree": 2, "disagree": 0}, "on_each_pair's_order": {"agree": 1, "disagree": 0}, "mean_difference": 0.038, "mean_absolute_difference_as_percent_of_the_mean_size": 7.1, "mean_absolute_difference_in_changes_between_members_as_percent_of_their_mean_size": 33.0}, "LDA against r²SCAN+rVV10": {"on_each_member's_sign": {"agree": 2, "disagree": 0}, "on_each_pair's_order": {"agree": 1, "disagree": 0}, "mean_difference": 0.0075, "mean_absolute_difference_as_percent_of_the_mean_size": 1.4, "mean_absolute_difference_in_changes_between_members_as_percent_of_their_mean_size": 1.1}, "one-shot HSE06 against r²SCAN+rVV10": {"on_each_member's_sign": {"agree": 2, "disagree": 0}, "on_each_pair's_order": {"agree": 0, "disagree": 0, "too_close_to_tell": 1}, "mean_difference": 0.022, "mean_absolute_difference_as_percent_of_the_mean_size": 5.8, "mean_absolute_difference_in_changes_between_members_as_percent_of_their_mean_size": 68.1}}}, {"quantity": "the segregation energy from the second to the top layer, in eV for each atom of the first-named dopant", "methods_and_checks": ["Single points, in VASP unless another code is named, on r²SCAN+rVV10 structures that the learned potential PET-MAD searched, at 0 K with static nuclei. One-shot HSE06 is HSE06's energy and levels on r²SCAN+rVV10's orbitals, without self-consistency. Each member is in the lowest form that was found to keep its phase and its dopants' depth, and their sites in those needn't be alike. r²SCAN+rVV10's segregation energies, against 4 estimated from annealed surfaces (Y in ZrO2 and Al2O3, Ca in MgO and Mg in Al2O3): 143% off on average (our mark is 50%), and 3 are too large in size; 4 of 4 have the right sign. This missed our marks. Their trends across dopants, and the solution energies, are unchecked. A search with twice the effort, from another seed, found a lower form, by over 0.05 eV a cell, in 3 of 35 of the dopants' depths that keep their phase. The largest gain was 1.05 eV a cell, or 70% of their mean solution energy."], "members": [{"member": "1×1", "note": "Its record lists doubts. With the dopants in the middle, the bonds of a face's layer change by 0.36 Å, though the film passes our mark, so the values that count from it include that rearrangement.", "r²SCAN+rVV10": -0.229, "r²SCAN": -0.193, "PBEsol": -0.126, "LDA": -0.148, "one-shot HSE06": -0.165}, {"member": "1×2", "note": "Its record lists doubts.", "r²SCAN+rVV10": -0.308, "r²SCAN": -0.291, "PBEsol": -0.222, "LDA": -0.211, "one-shot HSE06": -0.271}], "agreement": {"margin": 0.03, "all methods": {"on_each_member's_sign": {"agree": 2, "disagree": 0}, "on_each_pair's_order": {"agree": 1, "disagree": 0}}, "r²SCAN against r²SCAN+rVV10": {"on_each_member's_sign": {"agree": 2, "disagree": 0}, "on_each_pair's_order": {"agree": 1, "disagree": 0}, "mean_difference": 0.0265, "mean_absolute_difference_as_percent_of_the_mean_size": 9.9, "mean_absolute_difference_in_changes_between_members_as_percent_of_their_mean_size": 24.1}, "PBEsol against r²SCAN+rVV10": {"on_each_member's_sign": {"agree": 2, "disagree": 0}, "on_each_pair's_order": {"agree": 1, "disagree": 0}, "mean_difference": 0.0945, "mean_absolute_difference_as_percent_of_the_mean_size": 35.2, "mean_absolute_difference_in_changes_between_members_as_percent_of_their_mean_size": 21.5}, "LDA against r²SCAN+rVV10": {"on_each_member's_sign": {"agree": 2, "disagree": 0}, "on_each_pair's_order": {"agree": 1, "disagree": 0}, "mean_difference": 0.089, "mean_absolute_difference_as_percent_of_the_mean_size": 33.1, "mean_absolute_difference_in_changes_between_members_as_percent_of_their_mean_size": 20.3}, "one-shot HSE06 against r²SCAN+rVV10": {"on_each_member's_sign": {"agree": 2, "disagree": 0}, "on_each_pair's_order": {"agree": 1, "disagree": 0}, "mean_difference": 0.0505, "mean_absolute_difference_as_percent_of_the_mean_size": 18.8, "mean_absolute_difference_in_changes_between_members_as_percent_of_their_mean_size": 34.2}}}, {"quantity": "the solution energy in the middle, against the dopants' and the host's own compounds, in eV for each atom of the first-named dopant", "methods_and_checks": ["Single points, in VASP unless another code is named, on r²SCAN+rVV10 structures that the learned potential PET-MAD searched, at 0 K with static nuclei. One-shot HSE06 is HSE06's energy and levels on r²SCAN+rVV10's orbitals, without self-consistency. Each member is in the lowest form that was found to keep its phase and its dopants' depth, and their sites in those needn't be alike. r²SCAN+rVV10's segregation energies, against 4 estimated from annealed surfaces (Y in ZrO2 and Al2O3, Ca in MgO and Mg in Al2O3): 143% off on average (our mark is 50%), and 3 are too large in size; 4 of 4 have the right sign. This missed our marks. Their trends across dopants, and the solution energies, are unchecked. A search with twice the effort, from another seed, found a lower form, by over 0.05 eV a cell, in 3 of 35 of the dopants' depths that keep their phase. The largest gain was 1.05 eV a cell, or 70% of their mean solution energy."], "members": [{"member": "1×1", "note": "Its record lists doubts. With the dopants in the middle, the bonds of a face's layer change by 0.36 Å, though the film passes our mark, so the values that count from it include that rearrangement.", "r²SCAN+rVV10": -0.174, "r²SCAN": -0.202, "PBEsol": -0.202, "LDA": -0.208, "one-shot HSE06": -0.229}, {"member": "1×2", "note": "Its record lists doubts.", "r²SCAN+rVV10": -0.173, "r²SCAN": -0.269, "PBEsol": -0.225, "LDA": -0.065, "one-shot HSE06": -0.315}], "agreement": {"margin": 0.03, "all methods": {"on_each_member's_sign": {"agree": 2, "disagree": 0}, "on_each_pair's_order": {"agree": 0, "disagree": 1}}, "r²SCAN against r²SCAN+rVV10": {"on_each_member's_sign": {"agree": 2, "disagree": 0}, "on_each_pair's_order": {"agree": 0, "disagree": 0, "too_close_to_tell": 1}, "mean_difference": -0.062, "mean_absolute_difference_as_percent_of_the_mean_size": 35.7, "mean_absolute_difference_in_changes_between_members_as_percent_of_their_mean_size": null}, "PBEsol against r²SCAN+rVV10": {"on_each_member's_sign": {"agree": 2, "disagree": 0}, "on_each_pair's_order": {"agree": 0, "disagree": 0, "too_close_to_tell": 1}, "mean_difference": -0.04, "mean_absolute_difference_as_percent_of_the_mean_size": 23.1, "mean_absolute_difference_in_changes_between_members_as_percent_of_their_mean_size": null}, "LDA against r²SCAN+rVV10": {"on_each_member's_sign": {"agree": 2, "disagree": 0}, "on_each_pair's_order": {"agree": 0, "disagree": 0, "too_close_to_tell": 1}, "mean_difference": 0.037, "mean_absolute_difference_as_percent_of_the_mean_size": 40.9, "mean_absolute_difference_in_changes_between_members_as_percent_of_their_mean_size": null}, "one-shot HSE06 against r²SCAN+rVV10": {"on_each_member's_sign": {"agree": 2, "disagree": 0}, "on_each_pair's_order": {"agree": 0, "disagree": 0, "too_close_to_tell": 1}, "mean_difference": -0.0985, "mean_absolute_difference_as_percent_of_the_mean_size": 56.8, "mean_absolute_difference_in_changes_between_members_as_percent_of_their_mean_size": null}}}, {"quantity": "the solution energy in the top layer, against the dopants' and the host's own compounds, in eV for each atom of the first-named dopant", "methods_and_checks": ["Single points, in VASP unless another code is named, on r²SCAN+rVV10 structures that the learned potential PET-MAD searched, at 0 K with static nuclei. One-shot HSE06 is HSE06's energy and levels on r²SCAN+rVV10's orbitals, without self-consistency. Each member is in the lowest form that was found to keep its phase and its dopants' depth, and their sites in those needn't be alike. r²SCAN+rVV10's segregation energies, against 4 estimated from annealed surfaces (Y in ZrO2 and Al2O3, Ca in MgO and Mg in Al2O3): 143% off on average (our mark is 50%), and 3 are too large in size; 4 of 4 have the right sign. This missed our marks. Their trends across dopants, and the solution energies, are unchecked. A search with twice the effort, from another seed, found a lower form, by over 0.05 eV a cell, in 3 of 35 of the dopants' depths that keep their phase. The largest gain was 1.05 eV a cell, or 70% of their mean solution energy."], "members": [{"member": "1×1", "note": "Its record lists doubts. With the dopants in the middle, the bonds of a face's layer change by 0.36 Å, though the film passes our mark, so the values that count from it include that rearrangement.", "r²SCAN+rVV10": -0.895, "r²SCAN": -0.885, "PBEsol": -0.797, "LDA": -0.84, "one-shot HSE06": -0.895}, {"member": "1×2", "note": "Its record lists doubts.", "r²SCAN+rVV10": -1.064, "r²SCAN": -1.115, "PBEsol": -0.976, "LDA": -0.853, "one-shot HSE06": -1.116}], "agreement": {"margin": 0.03, "all methods": {"on_each_member's_sign": {"agree": 2, "disagree": 0}, "on_each_pair's_order": {"agree": 0, "disagree": 0, "too_close_to_tell": 1}}, "r²SCAN against r²SCAN+rVV10": {"on_each_member's_sign": {"agree": 2, "disagree": 0}, "on_each_pair's_order": {"agree": 1, "disagree": 0}, "mean_difference": -0.0205, "mean_absolute_difference_as_percent_of_the_mean_size": 3.1, "mean_absolute_difference_in_changes_between_members_as_percent_of_their_mean_size": 36.1}, "PBEsol against r²SCAN+rVV10": {"on_each_member's_sign": {"agree": 2, "disagree": 0}, "on_each_pair's_order": {"agree": 1, "disagree": 0}, "mean_difference": 0.093, "mean_absolute_difference_as_percent_of_the_mean_size": 9.5, "mean_absolute_difference_in_changes_between_members_as_percent_of_their_mean_size": 5.9}, "LDA against r²SCAN+rVV10": {"on_each_member's_sign": {"agree": 2, "disagree": 0}, "on_each_pair's_order": {"agree": 0, "disagree": 0, "too_close_to_tell": 1}, "mean_difference": 0.133, "mean_absolute_difference_as_percent_of_the_mean_size": 13.6, "mean_absolute_difference_in_changes_between_members_as_percent_of_their_mean_size": 92.3}, "one-shot HSE06 against r²SCAN+rVV10": {"on_each_member's_sign": {"agree": 2, "disagree": 0}, "on_each_pair's_order": {"agree": 1, "disagree": 0}, "mean_difference": -0.026, "mean_absolute_difference_as_percent_of_the_mean_size": 2.7, "mean_absolute_difference_in_changes_between_members_as_percent_of_their_mean_size": 30.8}}}, {"quantity": "the change in the top's vacuum level over the bottom's, with the dopants in the top layer, in eV", "methods_and_checks": ["Single points, in VASP unless another code is named, on r²SCAN+rVV10 structures that the learned potential PET-MAD searched, at 0 K with static nuclei. One-shot HSE06 is HSE06's energy and levels on r²SCAN+rVV10's orbitals, without self-consistency. Each member is in the lowest form that was found to keep its phase and its dopants' depth, and their sites in those needn't be alike. It hasn't been checked against measurements. A search with twice the effort, from another seed, found a lower form, by over 0.05 eV a cell, in 3 of 35 of the dopants' depths that keep their phase. The largest gain was 1.05 eV a cell, or 70% of their mean solution energy. A doped film often has several nearly tied forms, and which is lowest can change the vacuum's step by 1 eV, or as much as its whole size."], "members": [{"member": "1×1", "note": "Its record lists doubts. With the dopants in the middle, the bonds of a face's layer change by 0.36 Å, though the film passes our mark, so the values that count from it include that rearrangement.", "r²SCAN+rVV10": -0.11, "r²SCAN": -0.11, "PBEsol": -0.14, "LDA": -0.16}, {"member": "1×2", "note": "Its record lists doubts.", "r²SCAN+rVV10": -0.15, "r²SCAN": -0.15, "PBEsol": -0.15, "LDA": -0.15}], "agreement": {"margin": 0.05, "all methods": {"on_each_member's_sign": {"agree": 2, "disagree": 0}, "on_each_pair's_order": {"agree": 0, "disagree": 0, "too_close_to_tell": 1}}, "r²SCAN against r²SCAN+rVV10": {"on_each_member's_sign": {"agree": 2, "disagree": 0}, "on_each_pair's_order": {"agree": 0, "disagree": 0, "too_close_to_tell": 1}, "mean_difference": 0.0, "mean_absolute_difference_as_percent_of_the_mean_size": 0.0, "mean_absolute_difference_in_changes_between_members_as_percent_of_their_mean_size": null}, "PBEsol against r²SCAN+rVV10": {"on_each_member's_sign": {"agree": 2, "disagree": 0}, "on_each_pair's_order": {"agree": 0, "disagree": 0, "too_close_to_tell": 1}, "mean_difference": -0.015, "mean_absolute_difference_as_percent_of_the_mean_size": 11.5, "mean_absolute_difference_in_changes_between_members_as_percent_of_their_mean_size": null}, "LDA against r²SCAN+rVV10": {"on_each_member's_sign": {"agree": 2, "disagree": 0}, "on_each_pair's_order": {"agree": 0, "disagree": 0, "too_close_to_tell": 1}, "mean_difference": -0.025, "mean_absolute_difference_as_percent_of_the_mean_size": 19.2, "mean_absolute_difference_in_changes_between_members_as_percent_of_their_mean_size": null}}}]}